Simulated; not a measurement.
{"guest": "Hf", "face": "ε-TaN(10-11)", "about": "Hf in place of N, from the face inwards. That bears on whether it gathers at the face of a growing film of TaN, or is buried in it. The face was cut from the crystal with a = 5.21, c = 2.91 Å, with N outermost.", "method": "Plane-wave PAW DFT in VASP 6.6.1, with its usual datasets at 450 eV. rev-vdW-DF2 made the structures, from the proposals of the learned potential PET-MAD. RPBE, BEEF-vdW and r²SCAN+rVV10 are single points on those, with all lengths scaled to each one's own lattice. The face is an ideal one, in a small cell with no other defect, and energies are electronic unless they say otherwise. The slab is Ta45N45, 11.6 Å thick with its lowest 33 atoms held, in a cell of 0.84 nm² by 25.2 Å. Its k-mesh is 2×2 shifted for structures and 4×4 shifted for energies, which are extrapolated from a Gaussian smearing of 0.2 eV, and have a dipole correction. The slab's runs have no spin, and each state was tested for a magnet from one start in rev-vdW-DF2. Against rev-vdW-DF2's, lengths are +0.8% in RPBE, +0.4% in BEEF-vdW, -0.2% in r²SCAN+rVV10. The guest is counted from solid Hf, and the atom that it replaces from NH3 less 3/2 H2, in the gas, which needn't be in equilibrium with this compound.", "search": "One N atom was replaced in each of 4 of its planes. At each site, PET-MAD relaxed 32 starts up to 1.5 Å off the site, and DFT the lowest one or two that stayed within 2.4 Å of it and left the other atoms on theirs. Any structure in which whole planes of the film had slid was set aside, even if lower, since these values are for the unfaulted film. The guest may be lower between the atoms, on top of the face, or where a neighbour has filled the site, none of which is sought here, and nor is any barrier.", "known_errors": ["Our check against measurements, mostly quoted ones, had only lone atoms in pure metals, with no halogen and only two on a lattice site. It added the interstitials' zero-point energies. For the deepest H's energy against the enthalpy of solution in the bulk, in 14 cases (H), rev-vdW-DF2 was off by a mean 0.11 eV (24% of their mean size), and by 21% in the changes between them, which met our mark. The first figure is 42% in RPBE, 52% in BEEF-vdW and 23% in r²SCAN+rVV10. For the face's state against the deepest, beside the enthalpy of segregation, in 15 cases (C, S, Si and H), rev-vdW-DF2 was off by a mean 0.29 eV (23% of their mean size), and by 56% in the changes between them, which missed our mark. The first figure is 25% in RPBE, 25% in BEEF-vdW and 30% in r²SCAN+rVV10. Those on a lattice site were off by 0.70 eV (50%) and 0.75 eV (79%), against measurements that we had marked beforehand as weak.", "In random samples, the differences between a case's states and tops moved by a mean 0.01 eV (1% of their mean size) and at most 0.10 eV, in 174 cases, with two more k-points each way in rev-vdW-DF2. Lone atoms' formation energies then moved by a mean 0.01 eV (1% of their mean size) and at most 0.14 eV, in 171 cases. The Bader charges' grid wasn't tested.", "Our DFT code, a second code with its own datasets, differed on the energies between states and tops by a mean 0.02 eV (1% of their mean size) and at most 0.14 eV, in 122 cases, and in r²SCAN+rVV10 by a mean 0.02 eV (1% of their mean size) and at most 0.15 eV, in 122 cases. It didn't repeat the formation energies.", "On lattice sites, a larger slab moved those differences in rev-vdW-DF2 by a mean 0.11 eV (13% of their mean size) and at most 0.53 eV, in 18 cases, and the formation energies by a mean 0.09 eV (5% of their mean size) and at most 0.59 eV, in 20 cases.", "Between the atoms, a larger slab moved those differences in rev-vdW-DF2 by a mean 0.08 eV (4% of their mean size) and at most 0.37 eV, in 9 cases, and the formation energies by a mean 0.05 eV (4% of their mean size) and at most 0.20 eV, in 9 cases.", "With three times the starts, on the same potential, 1 of 119 states and 1 of 15 tops were new or over 0.05 eV lower."], "sites": [{"site_under_the_outermost_atoms_Å": 0.0, "the_guest_lies": "beside or over the vacancy, rather than in it", "formation_energy_eV": {"rev-vdW-DF2": 2.92, "RPBE": 2.59, "BEEF-vdW": 2.89, "r²SCAN+rVV10": 3.12, "range": "0.53 eV, 18% of their mean size", "signs": "agree"}, "energy_over_that_at_4.8_Å_eV": {"rev-vdW-DF2": -7.83, "RPBE": -7.52, "BEEF-vdW": -7.69, "r²SCAN+rVV10": -8.22, "range": "0.70 eV, 9% of their mean size", "signs": "agree"}, "in_rev-vdW-DF2": {"move_off_the_site_Å": 1.57, "height_over_the_clean_face's_outermost_atoms_Å": 0.92, "nearest_neighbours_Å": {"N": [2.14], "Ta": [2.73, 2.82, 3.24, 3.31]}, "bader_charge_e": 0.57, "largest_move_of_a_film_atom_Å": 0.17, "it_and_its_neighbours_Å": "Hf 0.00 0.00 0.92; N -0.53 1.24 -0.74; Ta -1.35 -0.68 -1.36; Ta 2.07 -0.56 -0.90; Ta 1.13 2.69 -0.49; Ta 0.12 -2.96 -0.56"}}, {"site_under_the_outermost_atoms_Å": 0.8, "the_guest_lies": "beside or over the vacancy, rather than in it", "formation_energy_eV": {"rev-vdW-DF2": 2.18, "RPBE": 1.7, "BEEF-vdW": 2.03, "r²SCAN+rVV10": 2.28, "range": "0.58 eV, 28% of their mean size", "signs": "agree"}, "energy_over_that_at_4.8_Å_eV": {"rev-vdW-DF2": -8.57, "RPBE": -8.42, "BEEF-vdW": -8.55, "r²SCAN+rVV10": -9.06, "range": "0.64 eV, 7% of their mean size", "signs": "agree"}, "in_rev-vdW-DF2": {"move_off_the_site_Å": 1.85, "height_over_the_clean_face's_outermost_atoms_Å": 0.9, "nearest_neighbours_Å": {"N": [2.05], "Ta": [2.84, 2.91, 3.0, 3.16]}, "bader_charge_e": 0.67, "largest_move_of_a_film_atom_Å": 0.24, "it_and_its_neighbours_Å": "Hf 0.00 0.00 0.90; N 0.55 -1.82 0.12; Ta -1.01 -1.42 -1.35; Ta 1.54 2.03 -0.51; Ta -1.86 1.54 -0.88; Ta 2.31 -1.23 -0.88"}}, {"site_under_the_outermost_atoms_Å": 2.4, "outcome": "No minimum was found with the guest on that site. DFT's starts ended 4 with one of the film's atoms moved by over 1.5 Å."}, {"site_under_the_outermost_atoms_Å": 4.8, "the_guest_lies": "beside or over the vacancy, rather than in it", "formation_energy_eV": {"rev-vdW-DF2": 10.75, "RPBE": 10.12, "BEEF-vdW": 10.58, "r²SCAN+rVV10": 11.34, "range": "1.22 eV, 11% of their mean size", "signs": "agree"}, "in_rev-vdW-DF2": {"move_off_the_site_Å": 0.95, "height_over_the_clean_face's_outermost_atoms_Å": -4.49, "nearest_neighbours_Å": {"N": [2.28, 2.43], "Ta": [2.34, 2.43, 2.67, 2.7, 2.81, 3.01, 3.07]}, "bader_charge_e": 0.42, "largest_move_of_a_film_atom_Å": 0.72, "it_and_its_neighbours_Å": "Hf 0.00 0.00 -4.49; N 0.71 -2.15 -4.18; Ta 1.22 0.86 -6.29; N -0.07 1.12 -2.34; Ta -0.35 -1.18 -2.39; Ta -1.20 -2.26 -5.25; Ta -1.82 1.79 -3.59; Ta 1.65 1.91 -3.24; Ta -2.50 0.42 -6.12; Ta 2.64 -1.30 -3.59"}}], "doubts": ["Some of these results are doubtful; see the notes after them."], "notes_on_the_results": {"doubts": ["The state at 4.8 Å isn't the lowest that was found. A structure with one of the film's atoms moved by over 1.5 Å lies 6.14 eV lower, in rev-vdW-DF2 on the structures' mesh, and such structures weren't sought for themselves."]}, "run_times": ["rev-vdW-DF2 single points on a crystal at several volumes in VASP, 2 runs (2 to 6 atoms): 280 to 472 s each on 16 vCPUs (AMD EPYC, Intel Xeon).", "RPBE single points on a crystal at several volumes in VASP, 2 runs (2 to 6 atoms): 37 to 100 s each on 16 vCPUs (AMD EPYC).", "BEEF-vdW single points on a crystal at several volumes in VASP, 2 runs (2 to 6 atoms): 448 to 478 s each on 16 vCPUs (AMD EPYC).", "r²SCAN+rVV10 single points on a crystal at several volumes in VASP, 2 runs (2 to 6 atoms): 334 to 345 s each on 16 vCPUs (Intel Xeon).", "a search with the learned potential PET-MAD, 5 runs (90 atoms): 70 to 118 s each on 16 vCPUs (AMD EPYC, Intel Xeon).", "rev-vdW-DF2 relaxation of a slab in VASP, with the learned potential PET-MAD choosing the steps, 11 runs (90 atoms): 694 to 3,930 s each on 16 vCPUs (AMD EPYC, Intel Xeon).", "rev-vdW-DF2 single point on a slab in VASP, with Bader's charges by critic2, 4 runs (90 atoms): 964 to 1,267 s each on 16 vCPUs (AMD EPYC, Intel Xeon).", "RPBE, BEEF-vdW and r²SCAN+rVV10 single points on a slab in VASP, 4 runs (90 atoms): 4,599 to 6,402 s each on 16 vCPUs (AMD EPYC, Intel Xeon).", "rev-vdW-DF2 test for spin in VASP, 4 runs (90 atoms): 1,275 to 4,368 s each on 16 vCPUs (AMD EPYC, Intel Xeon).", "rev-vdW-DF2 relaxation of a molecule, and its single points in four functionals, in VASP, 2 runs (2 to 4 atoms): 132 to 197 s each on 16 vCPUs (AMD EPYC, Intel Xeon)."]}